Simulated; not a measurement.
{"formula": "SrTiO3", "space_group": "Pm-3m", "property": "point defect", "of": {"defect": "Cu on Sr's site"}, "method": {"name": "HSE06 supercell at one k-point, with the atoms relaxed from where r²SCAN left them after a search in PBEsol, and corrected for its size, with r²SCAN's changes of energy in a larger supercell of 130 atoms", "program": "VASP 6.6.1, with our DFT code for the band gap and the permittivities, and pydefect 0.10.1 for the correction", "known_error": "Twelve levels of V to Ni in five semiconductors, none an oxide or halide, lay 0.2 eV too near the valence band on average and up to 0.75; those tests had no larger supercell and no relaxation in the hybrid. This method failed a later check on 3d metals on a host atom's site, though it would have passed without the cases in Ge. It missed 10 of 29 measured levels, and we allowed at most a fifth. With each missed one put at a band edge, it was off by 22% of the gap on average, and a guess of mid-gap by 22%. That leaves out 16 more, which it hadn't settled or hadn't been run for. Of the 14 in hosts other than Ge it missed 1, and was off by 9%, against that guess's 22%."}, "notes": ["Charges from +1 to −3 were calculated, in a supercell of 60 atoms whose images lie 9.6 Å apart. There, at one mean-value k-point, away from Γ, VASP relaxed 17 defect structures with PBEsol, and then, with r²SCAN, the best at each charge that the defect held. A relaxation stops, often at its first step in the second functional, once it is predicted to gain under 4 meV more in the first or 8 meV in the second, and that gain is counted. One that runs out of steps may have up to 50 meV left. The size correction (after Kumagai and Oba) uses a static permittivity taken as over 200. In our DFT code's perturbation theory with r²SCAN a polar vibration is imaginary, at 87i cm⁻¹, so the crystal has no static permittivity of its own, and that vibration is taken as real and very soft.", "Where Cu has a partly filled d or f shell, its levels are less sure, since its starting structures and spins come from semilocal functionals, and a hybrid too can misplace such a shell.", "Each charge's spin was chosen at a k-point that splits degenerate levels, and in PBEsol unless another came close there, so a higher one may be the true one. Only the nearest neighbours are listed, so longer bonds may be left out.", "In such a compound of Ti, HSE06's gap may be too wide as well as too narrow, and the levels' depths err with it.", "The remaining notes are on the crystal's structure and ground state.", "The gap in r²SCAN is typically 20 to 30% too narrow, by our tests."], "caution": "Some of these results are doubtful; see the notes after them.", "values": {"host_band_gap_eV": 3.34, "stable_charges": [1, 0, -1], "transition_levels": [{"charges": "+1/0", "above_valence_band_eV": 0.95, "below_conduction_band_eV": 2.39}, {"charges": "0/-1", "above_valence_band_eV": 2.48, "below_conduction_band_eV": 0.85}], "capture_of_a_carrier": {"charge_before": 1, "captures": "electron", "zero_phonon_line_eV": 2.39, "relaxation_energy_eV": 1.13, "mean_phonon_energy_meV": 75, "huang_rhys_factor": 15.2, "classical_barrier_to_nonradiative_capture_eV": 0.35, "emission_peak_if_radiative_eV": 1.25, "emission_width_at_300_K_eV": 0.73}}, "structure": {"cell": {"a": 3.907}, "sites": [["Sr", "1a", 0, 0, 0], ["Ti", "1b", 0.5, 0.5, 0.5], ["O", "3c", 0, 0.5, 0.5]], "relaxed_in": "r²SCAN", "starting_structure": "a measured one from the Crystallography Open Database"}, "ground_state": {"method": "r²SCAN", "program": "our DFT code", "energy_above_hull_meV_per_atom": 0, "magnetic_order": "none"}, "notes_on_the_results": {"notes": ["The perfect crystal gains by a distortion that a defect or a carrier set off in another calculation, so it is probably unstable at 0 K, and these numbers are for the undistorted form.", "VASP then relaxed the perfect cell and three of the defect's structures in HSE06, on the same lattice. The perfect cell's atoms hardly moved. The valence-band top is the perfect cell's highest level, moved by r²SCAN's step from its k-point to the true top, and the gap of 3.3 eV is HSE06's by our DFT code.", "With r²SCAN, VASP also relaxed the states that are stable or nearly so in a larger supercell, of 130 atoms whose images lie 12.4 Å apart, and corrected them likewise. That changed their energies by −0.16 eV at +1, −0.04 eV at 0 and −0.04 eV at −1. HSE06 wasn't run in that cell, and its energies at those charges are given the same changes. A still larger cell might move a level by up to as much again, either way.", "As the Fermi level rises through the gap, the defect's charge goes from +1 to 0, then −1. (+1/0) lies 0.95 eV above the valence-band top and 2.39 eV below the conduction-band bottom. (0/−1) lies 2.48 eV above the valence-band top and 0.85 eV below the conduction-band bottom.", "Counting from the valence-band top, the study from r²SCAN's energies, in the same gap, has (+1/0) at 1.35 eV; (0/−1) at 2.29 eV.", "At a charge of −1, it has 7 O at 2.11 to 2.96 Å, where Sr had 12 O at 2.76 Å (of which 5 O are now 2.98 to 3.48 Å away), and lies 0.8 Å off the site. At a charge of 0, with one unpaired electron and 64% of the atoms' spin on one Cu, it has 4 O at 1.96 Å, where Sr had 12 O at 2.76 Å (of which 8 O are now 3.18 to 3.90 Å away), and lies 1.3 Å off the site. At a charge of +1, it has 4 O at 1.83 Å, where Sr had 12 O at 2.76 Å (of which 8 O are now 3.25 to 3.99 Å away), and lies 1.4 Å off the site.", "The defect's own relaxation in HSE06 gained 0.06 eV at +1, 0.04 eV at 0 and 0.09 eV at −1.", "At a charge of +1 the defect can capture an electron from the conduction-band bottom, which frees 2.39 eV. The atoms then move, by 1.7 amu^½ Å in mass-weighted distance, and give 1.13 eV to phonons, so the emission peaks at 1.25 eV. Of that relaxation, 0.40 eV is the correction for the cell's size, mostly for the ions' polarisation beyond it. The motion and its forces are only those within the cell. By the forces that set off that motion, the phonons' mean energy is 75 meV, and so the Huang–Rhys factor is 15. That makes the band 0.69 eV wide at half its height in the cold, and 0.73 eV at 300 K. The two states' parabolas cross 0.35 eV up, which is the classical barrier to capture without light. Any error in HSE06's gap passes into these energies. Stiff modes rule the phonons' mean energy, so the Huang–Rhys factor is a lower bound. This isn't the light of a transition within Cu's own d or f shells, which wasn't calculated. In our one test, HSE06 put the emission of C in GaN 0.6 eV too low.", "The functionals r²SCAN, HSE06 and DD-RSH-CAM agree that this defect can turn positive (a donor level) or negative (an acceptor level), and that it is stable at a charge of +1, 0 and −1. A level counts here however deep it is, and needn't dope the crystal. Of the levels that can be compared, (+1/0) differs most: r²SCAN, HSE06 and DD-RSH-CAM put it 40%, 28% and 14% of the way up their gaps, and differ by 26% of the gap. These results aren't independent: each hybrid starts from r²SCAN's structures and spins and tries no other charge, and r²SCAN takes HSE06's band edges.", "Across a series of dopants on Sr's site in this crystal, r²SCAN, HSE06 and DD-RSH-CAM mostly agree on the trend of the levels that all three give as values. Among 10 dopants, 25 pairs of those levels have the same charges and lie at least 5% of the gap apart in some functional, and all three put 23 of these pairs in the same order. That leaves out any level that one of them doesn't settle, on which they may agree less. On whether a dopant can turn positive, negative, both or neither anywhere in the gap, they agree for 6 of the 7 whose stable charges all three give."]}, "run_times": {"this_property": ["Our DFT code, r²SCAN single point (5 atoms, 128 k-points): 6 s on 4 vCPUs (Intel Xeon Platinum 8259CL).", "Our DFT code, HSE06 single point (5 atoms, 128 k-points): 5 s on 16 vCPUs (AMD EPYC).", "Our DFT code, r²SCAN single point with band energies (5 atoms, 500 k-points, bands at 4 k-points): 4 s on 4 vCPUs (AMD EPYC).", "Our DFT code, r²SCAN DFPT Γ-point phonons, permittivity and Born charges with their ground state (5 atoms, 256 k-points, further k-points of its own for the field's response): 16 s on 4 vCPUs (Intel Xeon 6975P-C).", "pydefect, finite-size charge corrections, 21 runs: 2 to 3 s each on 4 vCPUs, summing to 44 s.", "Its runs, timed or not, include those on the perfect crystal, and the semilocal search for the defect's structures."]}}